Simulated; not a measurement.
{"formula": "Cu2MgO4", "space_group": "I4_1/amd", "property": "spin–orbit splittings at the band edges", "method": {"name": "r²SCAN with spin–orbit coupling", "program": "dft", "known_error": "In our tests on 11 semiconductors with no atom heavier than tellurium, r²SCAN's split-off energies were typically 5% under the measured ones (in Carrier and Wei, arXiv:cond-mat/0403409), while its gaps are usually too narrow, and its spin splittings have had only one test against measurement (Sakano et al., arXiv:1205.3005)."}, "notes": ["The bands, and so the gap, were made self-consistent with spin–orbit coupling, with no atom moved.", "The crystal has an inversion, which with time reversal keeps every level twofold, so no band's spins are split.", "Coordinates of k are in the reciprocal axes of the conventional cell.", "The remaining notes are on the crystal's structure and ground state.", "In our tests on oxides and fluorides of Cu or Ag that is beyond divalent, the gap in r²SCAN was typically 45 to 65% narrower than HSE06's, which may itself be too wide."], "caution": "The crystal's structure or ground state is in some doubt; see the notes after the results.", "values": {"r²SCAN_gap_without_the_coupling_eV": 0.78, "r²SCAN_gap_with_the_coupling_eV": 0.78, "valence_top_at": "Γ", "conduction_bottom_at": "near k = (0.48, 0.48, 0.42)", "valence_spin_splitting_meV": 0, "valence_spin_splitting_coefficient_α_eV_Å": 0, "conduction_spin_splitting_meV": 0, "conduction_spin_splitting_coefficient_α_eV_Å": 0}, "structure": {"origin_choice": 2, "cell": {"a": 5.409, "c": 10.755}, "sites": [["Cu", "8c", 0, 0, 0], ["Mg", "4b", 0, 0.25, 0.375], ["O", "16h", 0, 0.0241, 0.7466]], "relaxed_in": "r²SCAN", "starting_structure": "a calculated one from the Materials Project"}, "ground_state": {"method": "r²SCAN", "program": "dft", "energy_above_hull_meV_per_atom": 46, "magnetic_order": "none"}, "notes_on_the_results": {"notes": ["Without the coupling, neither edge is a threefold level that lies clear of the other bands, so no split-off energy is given.", "The remaining notes are on the crystal's structure and ground state.", "Another structure of this formula, one from the Materials Project in space group I4_1/a, lies 35 meV per atom below the crystal."]}, "run_times": {"this_property": ["r²SCAN+SOC single point with band energies (14 atoms, 5×5×5 k-mesh, with a search for the band edges over many further k-points): 8 s on 16 vCPUs (AMD EPYC)."]}}